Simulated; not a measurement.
{"formula": "LiTlFe2I8", "space_group": "C2/m", "property": "relaxed structure and formation energy", "method": {"name": "r²SCAN+U+rVV10 (U = 2.5 eV on Fe)", "program": "our DFT code", "known_error": "On oxides and halides with a U in our tests, it missed measured formation enthalpies by 0.03 eV per atom and volumes by 2% on average. Its competing phases and elements may have used any of our builds. Put on one zero, their energies agreed within 0.13 meV per atom in nine of ten, but about one magnetic run in fifty ended in another state."}, "notes": ["A learned potential took the relaxation's first steps, and DFT finished it. No distortion of lower symmetry was looked for, except any that an order of spins or orbitals brings, so the crystal may be unstable against one.", "The values with spin–orbit coupling rest on a further run, with no atom moved and the spins started along c. All the others leave it out. In our tests on six compounds, our DFT code and VASP differed by 0.01 eV per atom on average in the coupling's effect on the formation energy.", "The hull is built from a list of measured and predicted phases of these elements, in the same method. Most of those were relaxed by a learned potential and then loosely by DFT, which in a few left the potential's cell as it was.", "The energies of the metals with a U, and of O₂, F₂ and Cl₂, each have a shift that is fitted to measured formation enthalpies.", "A label such as I1 counts that element's sites, in the structure's order.", "Through its 6 I, Li shares edges with 2 Tl, and corners with 6 Fe. Through its 6 I, Tl shares edges with 2 Li, and corners with 6 Fe. Through its 4 I, Fe shares corners with 3 Li and 3 Tl.", "The formation energy is relative to bcc Li, hcp Tl, Fe's fitted energy and solid I₂.", "Our list of phases has no other structure of this formula, so none was compared.", "Its gap is called direct or indirect in the zone of the magnetic cell, which is twice as large as the crystal's primitive cell and folds its bands.", "In our tests on five chlorides and bromides, the gap in r²SCAN with a U was up to 1.5 eV too narrow.", "With spin–orbit coupling a gap in r²SCAN+U+rVV10 is usually too narrow, so it needn't be nearer the real one than the gap without.", "r²SCAN+U+rVV10 can choose the wrong magnetic order, or give one to a crystal that really has none."], "caution": "Some of these results are doubtful; see the notes after them.", "structure": {"cell": {"a": 11.682, "b": 8.274, "c": 9.837, "beta": 95.18}, "sites": [["Li", "2a", 0, 0, 0], ["Tl", "2c", 0, 0, 0.5], ["Fe", "4i", 0.3834, 0, 0.2241], ["I", "4i", 0.2492, 0, 0.0062], ["I", "4i", 0.2941, 0, 0.4505], ["I", "8j", -0.017, 0.2512, 0.7801]], "relaxed_in": "r²SCAN+U+rVV10 (U = 2.5 eV on Fe)", "before_relaxation": {"source": "a calculated one from the Alexandria database", "space_group": "C2/m", "cell": {"a": 12.332, "b": 8.384, "c": 10.09, "beta": 92.8}, "sites": [["Li", "2a", 0, 0, 0], ["Tl", "2c", 0, 0, 0.5], ["Fe", "4i", 0.3729, 0, 0.2259], ["I", "4i", 0.244, 0, 0.0223], ["I", "4i", 0.2834, 0, 0.4468], ["I", "8j", 0.0017, 0.2525, 0.7821]]}}, "values": {"formation_energy_eV_per_atom": -0.486, "energy_above_hull_meV_per_atom": 85, "band_gap_eV": 1.33, "gap_is_direct": false, "least_direct_gap_eV": 1.36, "density_g_per_cm3": 4.69, "volume_Å3_per_atom": 39.46, "magnetic_order": "antiferromagnetic", "kind_of_order_is_decided_in_this_method": true, "net_moment_μB_per_formula_unit": 0.0, "formation_energy_with_spin_orbit_eV_per_atom": -0.463, "band_gap_with_spin_orbit_eV": 1.21, "dimensions_of_bonding": 3, "is_polar": false, "nearest_neighbours_Å": {"Fe–I": 2.54, "Li–I": 2.91, "Tl–I": 3.47}, "neighbours": {"Li": "6 I (2 at 2.91 and 4 at 2.99 Å) [LiI₆ octahedron]", "Tl": "6 I (4 at 3.47 and 2 at 3.51 Å) [TlI₆ octahedron, angles 74 to 106°]", "Fe": "4 I (2 at 2.54 and 2 at 2.59 Å) [FeI₄ tetrahedron, angles 106 to 118°]", "I1": "1 Fe at 2.54 Å and 1 Li at 2.91 Å", "I2": "1 Fe at 2.54 Å and 1 Tl at 3.51 Å (Fe–I–Tl 127°)", "I3": "1 Fe at 2.59 Å, 1 Li at 2.99 Å and 1 Tl at 3.47 Å"}, "lowest_mixture_of_other_formulas": [{"formula": "FeI2", "space_group": "C2/m", "share_of_atoms": 0.5, "formation_energy_eV_per_atom": -0.431, "structure_is_from": "the Materials Project"}, {"formula": "TlI3", "space_group": "Pnma", "share_of_atoms": 0.333, "formation_energy_eV_per_atom": -0.383, "structure_is_from": "the Materials Project"}, {"formula": "LiI", "space_group": "Fm-3m", "share_of_atoms": 0.167, "formation_energy_eV_per_atom": -1.365, "structure_is_from": "the Materials Project"}], "energy_above_that_mixture_meV_per_atom": 85}, "notes_on_the_results": {"notes": ["In its magnetic order, a distortion shifts atoms by up to 0.01 Å, which is averaged out in the structure that is given.", "Occupations of the d shells' natural orbitals, out of 1 for each spin, with U = 2.5 eV on Fe: Fe, majority 1.00 × 5 and minority 0.32, 0.31, 0.29, 0.13, 0.11.", "Its band edges weren't searched for again with spin–orbit coupling, so its gap with that may be too wide."]}, "run_times": {"relaxation_and_ground_state": ["The learned potential PET-OMat, first guess at the structure, which DFT may not use (12 atoms): 7 s on 4 vCPUs (Intel Xeon).", "Our DFT code, r²SCAN+U+rVV10 single point, 5 runs (12 atoms): from 21 s (24 k-points, light settings) to 42 s (24 k-points, spin-polarised, light settings) on 4 vCPUs (Intel Xeon), summing to 2.7 min.", "Our DFT code, r²SCAN+U+rVV10 single point, 14 runs (spin-polarised, light settings): from 5 s (12 atoms, 36 k-points) to 33 s (24 atoms, 18 k-points) on 16 vCPUs, summing to 3.8 min.", "Our DFT code, r²SCAN+U+rVV10 relaxation, 3 runs (spin-polarised): from 25 s (12 atoms, 18 k-points, 7 steps) to 99 s (24 atoms, 48 k-points, 4 steps) on 16 vCPUs (Intel Xeon), summing to 2.7 min.", "Our DFT code, r²SCAN+U+rVV10 single point with band energies, 4 runs (24 atoms, spin-polarised): from 43 s (12 k-points, bands at 13 k-points) to 3.1 min (48 k-points, bands at 87 k-points) on 16 vCPUs, summing to 6.2 min.", "Our DFT code, r²SCAN+U+rVV10+SOC single point with band energies (24 atoms, 12 k-points, bands at 13 k-points): 2.0 min on 16 vCPUs (Intel Xeon).", "Together these used 4.1 vCPU-hours."]}}